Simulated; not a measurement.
{"formula": "BaAl2Te4", "space_group": "I422", "property": "electronic permittivity and Born charges", "method": {"name": "HSE06 perturbation theory, with the ions held, on the structure from r²SCAN+rVV10", "program": "dft", "known_error": "In our tests of HSE06 on 19 crystals without moments, the electronic permittivity was typically 2% from the measured one, and at worst 35% too low."}, "notes": ["The indices and the reflectance, at normal incidence, hold well below the gap and above the vibrations, and the polarisability is by Clausius and Mossotti's relation. A single permittivity is a mean over directions, and the single index and the reflectance follow from the mean electronic permittivity. The principal indices are listed lowest first, and the birefringence is their spread.", "Tensors have x along a and y in the plane of a and b, and a Born tensor is that of the atom at its site's listed position, with a row for each direction of the field.", "The structure's stability wasn't tested in HSE06.", "The values leave out spin–orbit coupling.", "The remaining notes are on the crystal's structure and ground state.", "The crystal lies 9 meV per atom above another structure of this formula, a measured one (COD 1536649) in space group P4/nbm.", "The gap in r²SCAN+rVV10 is typically 20 to 30% too narrow, by our tests.", "With spin–orbit coupling a gap in r²SCAN+rVV10 is usually too narrow, so it needn't be nearer the real one than the gap without."], "structure": {"cell": {"a": 8.564, "c": 6.699}, "sites": [["Ba", "2a", 0, 0, 0], ["Al", "4c", 0, 0.5, 0], ["Te", "8j", 0.1676, 0.6676, 0.25]], "relaxed_in": "r²SCAN+rVV10", "starting_structure": "a calculated one from the Materials Project"}, "values": {"electronic_permittivity": 6.19, "refractive_index": 2.49, "principal_refractive_indices": [2.405, 2.405, 2.644], "birefringence": 0.239, "reflectance_below_the_gap": 0.182, "electronic_polarisability_Å3_per_formula_unit": 37.2, "electronic_permittivity_tensor": [[5.78, 0, 0], [0, 5.78, 0], [0, 0, 6.99]], "born_charges_e": [{"site": "Ba", "mean": 2.75, "tensor": [[3.05, 0, 0], [0, 3.05, 0], [0, 0, 2.15]]}, {"site": "Al", "mean": 2.4, "tensor": [[1.97, 0, 0], [0, 1.86, 0], [0, 0, 3.36]]}, {"site": "Te", "mean": -1.89, "tensor": [[-1.72, -0.21, -0.27], [-0.21, -1.72, 0.27], [-0.4, 0.4, -2.22]]}]}, "ground_state": {"method": "r²SCAN+rVV10", "program": "dft", "energy_above_hull_meV_per_atom": 9, "magnetic_order": "none"}, "run_times": {"this_property": ["HSE06 single point (7 atoms, 3×3×3 k-mesh): 8 s on 16 vCPUs (Intel Xeon).", "HSE06 DFPT permittivity and Born charges with their ground state (7 atoms, 3×3×3 k-mesh, further k-points of its own for the field's response): 40 s on 16 vCPUs (Intel Xeon).", "Together these used 13 vCPU-minutes."]}}